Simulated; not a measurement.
{"material": "amorphous SiO₂/largely crystalline HfO₂ with an oxide layer of 75% Po and 25% Ra", "family": "dipole layers between amorphous silica and largely crystalline hafnia", "design": {"dopant": "Ra", "codopant": "Po", "share": 75}, "added_cations_1e14_per_cm2": {"Po": 5.44, "Ra": 1.81}, "method": "Learned potentials made this structure. NEP89 quenched the two films, and PET-MAD relaxed them, and then, with every mass set to 25 u, melted the middle of the stack at 5000 K, held it at 3200 K for 4.5 ps, cooled it to 1400 K in 9 ps and then to 100 K, and relaxed it. r²SCAN at 500 eV (PAW, Γ point, dipole correction) then relaxed it for up to 12 steps, towards 0.12 eV/Å. Atoms tagged 0 stayed where the potentials put them, and those tagged 2 moved as one body. The undoped stacks' and crystalline oxides' values were calculated beforehand in the DFT code, with the same PAW files. A threshold shift is the vacuum step of a blank, which is the same stack with a layer of HfO₂, less this stack's.", "check_against_measurements": "This method missed its check: for six elements, differences between mean shifts were 0.32 V off, where 0.25 was allowed and predicting no change gives 0.44. That supports a large change's direction, and not its size. The other quantities are unchecked. No measured shift was compared for Po. No measured shift was compared for Ra.", "limits": "There is no silicon channel, gate metal or fixed charge, and the layer was put at the interface by hand. The potentials have no explicit long-range electrostatics. PET-MAD's energies favour large dipoles more than r²SCAN's do, so it probably exaggerates differences between layers. The slab's free faces can set its gap. The melt's height is fixed by an assumed volume for each oxide, which the added thickness mostly repeats.", "note": "This is one small glass. Its step scatters from glass to glass by 0.6 to 1.2 V, depending on the layer, so only the mean of many is a prediction. A state's shares are as the DFT code divides it among the atoms, and another division would give other shares.", "zero_of_the_shifts": "The blank only adds HfO₂ to HfO₂, which should shift nothing, yet its vacuum step lies 0.26 ± 0.05 V from that of the stack with no layer, for an unknown cause. So the zero of these shifts is unsure by about that much, and those from the blank were mostly more negative than the measured ones.", "threshold_shift_of_all_cells_V": {"mean": -1.266, "standard_error": 0.074, "cells": 126, "mean_from_the_stack_with_no_layer": -0.997}, "r2SCAN": {"vacuum_step_hafnia_less_silica_eV": 1.295, "slab_gap_eV": 1.54, "highest_filled_state_shares": {"Si": 0.0, "O": 0.96, "Hf": 0.04, "Ra": 0.0, "Po": 0.0}, "lowest_empty_state_shares": {"Si": 0.02, "O": 0.49, "Hf": 0.01, "Ra": 0.0, "Po": 0.49}, "threshold_shift_V": -3.127, "largest_force_left_eV_per_angstrom": 0.133, "dopants": {"Po": {"effective_coordination_number": 3.14, "oxygen_bond_angstrom": 2.028, "share_of_its_oxygens_on_Si": 0.22, "share_of_its_oxygens_on_Hf": 0.67}, "Ra": {"effective_coordination_number": 7.6, "oxygen_bond_angstrom": 2.872, "share_of_its_oxygens_on_Si": 0.0, "share_of_its_oxygens_on_Hf": 0.94}}, "Si_O_Si_bridges": 43, "oxygens_on_one_Si": 10, "O_O_bonds": 0}, "structure_from_the_learned_potentials": {"cell_angstrom": [10.5, 10.5, 30.0], "elements": "Si O O O O Si O Si O O O O O O O O Si O O O O Si Si O Si Si Si Si O O O O O O O O O Si O O O Si Si O O O Si O Si Si Si Si O O Si O O O O O O O Si Si O O Si Si O Si O O Hf O O O Hf O O Hf O Hf Hf Hf O O O Hf Hf Hf O O O O O O O O O O O Hf O Hf Hf O O O Hf Hf O Hf O Hf O O O O O Hf Hf O O O O O Hf O O O O Hf Hf O Hf O O O O O O O Hf Hf O Ra Po O O O O Po Po Po Po O O Po O O Ra O O O O O", "tags": "1111100110011010000000000111011101111111110010011001101101101011000000012121111111212112121212121221222211211111112122222122211122122111222212221111111111111111111111", "positions_angstrom": [[1.373, 9.732, 11.487], [4.29, 3.914, 8.891], [7.971, 9.676, 12.745], [1.255, 8.104, 11.47], [4.1, 0.131, 10.403], [8.188, 0.898, 6.866], [1.486, 5.811, 5.217], [4.112, 0.226, 12.046], [9.472, 7.232, 12.574], [5.612, 6.841, 7.213], [10.018, 4.666, 8.476], [8.306, 3.398, 9.81], [9.305, 4.826, 13.629], [2.063, 1.444, 7.837], [8.848, 9.175, 10.327], [3.98, 1.221, 5.888], [5.26, 0.381, 6.459], [0.76, 6.857, 7.532], [5.217, 0.581, 8.059], [10.128, 4.132, 5.97], [8.543, 2.496, 7.192], [6.962, 6.324, 8.012], [1.515, 7.2, 6.126], [6.756, 0.891, 6.054], [4.861, 9.972, 9.168], [0.575, 7.092, 12.564], [9.423, 2.421, 10.459], [7.305, 0.013, 13.978], [9.312, 0.175, 5.891], [4.453, 1.808, 12.391], [7.947, 5.341, 11.577], [5.798, 4.931, 16.23], [3.102, 7.544, 6.34], [10.476, 10.229, 12.151], [6.437, 9.458, 14.83], [2.541, 10.371, 12.407], [6.256, 9.385, 9.757], [0.117, 4.202, 12.86], [1.527, 10.301, 9.995], [10.447, 1.776, 9.354], [6.59, 5.437, 9.372], [5.407, 3.704, 15.295], [1.259, 4.335, 5.93], [4.125, 8.691, 8.474], [1.782, 5.525, 9.731], [7.865, 5.227, 7.146], [2.407, 1.551, 6.206], [7.262, 6.712, 13.898], [8.37, 6.059, 12.965], [0.943, 5.465, 8.353], [9.067, 4.085, 7.225], [7.739, 9.156, 9.152], [3.796, 3.716, 14.982], [0.387, 9.993, 7.756], [8.946, 10.176, 11.582], [3.639, 7.485, 12.681], [1.448, 0.438, 5.51], [8.613, 1.194, 11.134], [0.929, 5.517, 12.276], [7.754, 7.709, 8.445], [10.265, 3.231, 11.595], [8.077, 10.421, 8.211], [7.221, 4.407, 10.501], [5.889, 2.578, 12.663], [0.643, 8.482, 5.573], [5.111, 9.277, 6.134], [0.287, 9.986, 6.133], [4.492, 8.036, 7.018], [2.027, 2.975, 5.473], [0.948, 0.635, 8.757], [1.867, 4.512, 7.433], [1.126, 0.997, 18.53], [8.367, 9.772, 23.245], [10.14, 8.676, 16.581], [4.486, 9.766, 24.731], [7.779, 2.823, 21.186], [4.483, 0.779, 20.675], [4.087, 0.319, 18.644], [6.322, 5.017, 19.218], [5.608, 7.928, 13.666], [5.475, 7.644, 19.713], [7.259, 8.281, 20.38], [0.532, 1.011, 24.342], [2.404, 10.371, 17.646], [7.252, 1.024, 22.962], [4.371, 7.046, 15.08], [3.498, 6.253, 18.632], [5.784, 1.018, 24.355], [10.373, 2.684, 18.721], [3.124, 6.256, 23.251], [6.036, 10.095, 20.98], [1.677, 9.758, 24.769], [3.232, 9.709, 21.092], [4.486, 6.26, 24.732], [8.06, 6.48, 21.101], [1.679, 6.256, 24.77], [8.818, 1.836, 17.473], [6.932, 6.272, 24.783], [1.682, 2.757, 24.768], [2.984, 6.173, 21.087], [4.536, 4.516, 22.767], [0.535, 8.009, 24.346], [4.533, 1.014, 22.77], [0.534, 4.509, 24.345], [3.149, 4.36, 19.995], [2.219, 8.676, 18.828], [4.49, 2.768, 24.724], [5.98, 7.164, 11.73], [7.578, 0.954, 20.346], [3.582, 7.813, 20.125], [3.097, 1.672, 16.668], [4.852, 2.051, 17.76], [4.103, 3.74, 18.327], [7.83, 4.64, 20.356], [9.779, 1.023, 22.758], [3.417, 2.612, 21.003], [9.784, 8.017, 22.762], [4.537, 8.008, 22.773], [9.737, 9.772, 24.716], [5.783, 4.518, 24.357], [8.37, 6.272, 23.251], [1.981, 5.202, 15.981], [7.255, 8.02, 22.965], [6.932, 2.77, 24.777], [6.929, 9.77, 24.774], [7.236, 10.0, 18.797], [5.349, 6.003, 17.849], [8.564, 0.352, 14.989], [2.006, 1.009, 22.954], [9.738, 6.267, 24.724], [8.511, 7.783, 18.784], [8.368, 2.773, 23.246], [3.122, 9.76, 23.252], [9.254, 4.36, 19.087], [1.961, 3.074, 15.69], [1.074, 3.414, 13.878], [9.781, 4.52, 22.761], [2.01, 8.007, 22.961], [7.254, 4.525, 22.966], [2.006, 4.508, 22.956], [8.482, 9.724, 21.154], [9.74, 2.768, 24.718], [5.785, 8.016, 24.36], [3.122, 2.76, 23.247], [9.471, 1.389, 19.906], [0.494, 9.995, 20.668], [4.244, 6.833, 10.875], [1.175, 7.395, 14.065], [6.838, 1.428, 13.325], [5.875, 2.348, 16.076], [2.195, 9.477, 15.857], [2.938, 5.894, 14.268], [0.423, 9.554, 14.951], [7.815, 8.908, 17.179], [9.212, 2.297, 15.619], [6.283, 7.588, 17.109], [5.996, 3.756, 13.776], [2.92, 3.712, 10.168], [3.848, 4.932, 11.591], [0.532, 1.24, 15.458], [0.624, 6.344, 17.905], [6.259, 3.324, 11.268], [5.894, 1.865, 19.526], [0.278, 3.426, 16.778], [1.392, 3.98, 19.361], [5.116, 9.715, 12.709]]}, "structure_after_r2SCAN": {"cell_angstrom": [10.5, 10.5, 30.0], "elements": "Si O O O O Si O Si O O O O O O O O Si O O O O Si Si O Si Si Si Si O O O O O O O O O Si O O O Si Si O O O Si O Si Si Si Si O O Si O O O O O O O Si Si O O Si Si O Si O O Hf O O O Hf O O Hf O Hf Hf Hf O O O Hf Hf Hf O O O O O O O O O O O Hf O Hf Hf O O O Hf Hf O Hf O Hf O O O O O Hf Hf O O O O O Hf O O O O Hf Hf O Hf O O O O O O O Hf Hf O Ra Po O O O O Po Po Po Po O O Po O O Ra O O O O O", "tags": "1111100110011010000000000111011101111111110010011001101101101011000000012121111111212112121212121221222211211111112122222122211122122111222212221111111111111111111111", "positions_angstrom": [[1.311, 9.785, 11.523], [4.236, 3.91, 9.006], [7.913, 9.766, 12.766], [1.175, 8.161, 11.548], [4.07, 0.152, 10.371], [8.188, 0.898, 6.866], [1.486, 5.811, 5.217], [4.065, 0.284, 12.017], [9.409, 7.32, 12.685], [5.612, 6.841, 7.213], [10.018, 4.666, 8.476], [8.286, 3.448, 9.847], [9.158, 4.862, 13.614], [2.063, 1.444, 7.837], [8.823, 9.206, 10.357], [3.98, 1.221, 5.888], [5.26, 0.381, 6.459], [0.76, 6.857, 7.532], [5.217, 0.581, 8.059], [10.128, 4.132, 5.97], [8.543, 2.496, 7.192], [6.962, 6.324, 8.012], [1.515, 7.2, 6.126], [6.756, 0.891, 6.054], [4.861, 9.972, 9.168], [0.512, 7.161, 12.675], [9.41, 2.462, 10.478], [7.236, 0.067, 14.028], [9.312, 0.175, 5.891], [4.408, 1.876, 12.331], [7.956, 5.507, 11.514], [5.4, 5.04, 16.38], [3.102, 7.544, 6.34], [10.424, 10.316, 12.164], [6.336, 9.489, 14.804], [2.492, 10.47, 12.385], [6.252, 9.388, 9.754], [0.018, 4.262, 12.912], [1.49, 10.287, 9.999], [10.456, 1.799, 9.374], [6.569, 5.44, 9.355], [5.133, 3.759, 15.466], [1.259, 4.335, 5.93], [4.125, 8.691, 8.474], [1.746, 5.495, 9.75], [7.865, 5.227, 7.146], [2.407, 1.551, 6.206], [7.134, 6.741, 13.884], [8.288, 6.141, 12.972], [0.943, 5.465, 8.353], [9.067, 4.085, 7.225], [7.737, 9.158, 9.164], [3.544, 3.748, 15.029], [0.387, 9.993, 7.756], [8.895, 10.232, 11.607], [3.502, 7.504, 12.704], [1.448, 0.438, 5.51], [8.567, 1.239, 11.117], [0.839, 5.584, 12.348], [7.754, 7.709, 8.445], [10.25, 3.275, 11.616], [8.077, 10.421, 8.211], [7.212, 4.48, 10.539], [5.807, 2.664, 12.769], [0.643, 8.482, 5.573], [5.111, 9.277, 6.134], [0.287, 9.986, 6.133], [4.492, 8.036, 7.018], [2.027, 2.975, 5.473], [0.948, 0.635, 8.757], [1.867, 4.512, 7.433], [0.807, 1.085, 18.71], [7.982, 9.921, 23.5], [9.983, 8.859, 16.739], [4.101, 9.914, 24.986], [7.486, 2.956, 21.432], [4.14, 0.912, 20.953], [3.773, 0.505, 18.896], [6.152, 5.1, 19.399], [5.492, 7.977, 13.703], [5.184, 7.724, 19.925], [6.912, 8.409, 20.696], [0.148, 1.16, 24.596], [2.133, 10.479, 17.916], [6.867, 1.172, 23.216], [4.236, 7.204, 15.114], [3.235, 6.364, 18.891], [5.399, 1.167, 24.61], [10.075, 2.763, 18.893], [2.739, 6.405, 23.505], [5.675, 10.206, 21.225], [1.292, 9.907, 25.024], [2.893, 9.849, 21.321], [4.102, 6.409, 24.987], [7.699, 6.62, 21.358], [1.294, 6.405, 25.024], [8.577, 1.883, 17.552], [6.547, 6.421, 25.038], [1.297, 2.906, 25.023], [2.602, 6.331, 21.314], [4.152, 4.665, 23.022], [0.15, 8.158, 24.601], [4.148, 1.162, 23.024], [0.149, 4.658, 24.6], [2.83, 4.502, 20.249], [1.951, 8.789, 19.041], [4.105, 2.917, 24.979], [5.849, 7.16, 11.721], [7.261, 1.093, 20.626], [3.286, 7.945, 20.38], [2.82, 1.87, 16.928], [4.59, 2.212, 18.041], [3.887, 3.913, 18.604], [7.604, 4.764, 20.625], [9.394, 1.172, 23.013], [3.09, 2.762, 21.235], [9.399, 8.166, 23.017], [4.152, 8.157, 23.028], [9.352, 9.921, 24.971], [5.398, 4.667, 24.612], [7.985, 6.421, 23.505], [1.849, 5.336, 16.164], [6.87, 8.169, 23.22], [6.548, 2.918, 25.032], [6.544, 9.918, 25.029], [6.866, 10.121, 19.018], [5.084, 6.078, 18.123], [8.456, 0.447, 15.04], [1.621, 1.157, 23.208], [9.353, 6.415, 24.978], [8.324, 7.971, 19.096], [7.983, 2.922, 23.501], [2.738, 9.908, 23.507], [9.008, 4.46, 19.338], [1.729, 3.18, 15.893], [0.902, 3.512, 14.002], [9.396, 4.669, 23.016], [1.625, 8.156, 23.215], [6.869, 4.674, 23.221], [1.621, 4.657, 23.21], [8.112, 9.868, 21.408], [9.355, 2.917, 24.973], [5.4, 8.165, 24.614], [2.737, 2.909, 23.502], [9.111, 1.519, 20.045], [0.142, 10.049, 20.979], [4.097, 6.849, 10.952], [1.108, 7.47, 14.162], [6.74, 1.486, 13.382], [5.592, 2.438, 16.293], [2.058, 9.69, 16.034], [2.79, 5.967, 14.493], [0.292, 9.695, 15.164], [7.567, 9.0, 17.521], [9.021, 2.397, 15.747], [6.116, 7.621, 17.348], [5.795, 3.77, 13.951], [2.873, 3.726, 10.276], [3.757, 4.94, 11.666], [0.344, 1.363, 15.592], [0.317, 6.461, 18.194], [6.281, 3.463, 11.422], [5.597, 1.992, 19.79], [-0.007, 3.568, 16.895], [1.138, 4.041, 19.499], [5.034, 9.736, 12.658]]}, "run_times": ["melt and quench of 2 cells with the learned potential PET-MAD, 64 runs (166 atoms): 2,063 to 6,003 s each on 4 vCPUs (AMD EPYC, Intel Xeon).", "r²SCAN relaxation, 128 runs (166 atoms): 557 to 3,109 s each on 16 vCPUs (AMD EPYC, Intel Xeon).", "HSE06 single point, 4 runs (166 atoms): 847 to 1,569 s each on 16 vCPUs (AMD EPYC, Intel Xeon)."]}